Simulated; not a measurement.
{"formula": "C21H36O8", "space_group": "P1", "property": "Bader charges", "method": {"name": "r²SCAN+rVV10, with Bader's analysis of the density", "program": "our DFT code", "known_error": "In our tests on over 100 crystals, our DFT code's and VASP's mean charges of an element differed by 0.01 e in the median, and by about 0.3 e at most, in perchlorates, where our DFT code's match a calculation with all the electrons."}, "notes": ["Sites are numbered by element in the order of the structure's list, and are given only where an element's atoms differ by 0.05 e or more.", "A Bader charge is not an oxidation state: in a salt it's usually smaller, and in an alloy it also counts how the atoms share the space.", "Our own script averages the atoms' charges, and gives any maximum of the density on a bond between two like atoms of a non-metal or metalloid to those atoms.", "The remaining notes are on the crystal's structure and ground state.", "In a crystal of molecules, the gap in r²SCAN+rVV10 was typically 35 to 45% narrower than by G₀W₀ in our tests."], "values": {"mean_charges_e": {"C": 0.32, "H": 0.08, "O": -1.21}, "charges_of_unlike_sites_e": {"C1": 0.06, "C2": 0.0, "C3": 0.43, "C4": 0.01, "C5": 1.63, "C6": 0.56, "C7": -0.03, "C8": -0.03, "C9": -0.03, "C10": -0.03, "C11": -0.02, "C12": 0.06, "C13": -0.06, "C14": 1.61, "C15": -0.05, "C16": 1.61, "C17": 0.44, "C18": 0.04, "C19": 0.44, "C20": 0.01, "C21": 0.02, "H1": 0.06, "H2": 0.02, "H3": 0.62, "H4": -0.01, "H5": 0.63, "H6": 0.07, "H7": 0.05, "H8": 0.01, "H9": -0.01, "H10": 0.05, "H11": 0.0, "H12": 0.63, "H13": 0.0, "H14": 0.02, "H15": 0.06, "H16": 0.0, "H17": 0.03, "H18": -0.01, "H19": 0.02, "H20": 0.01, "H21": 0.08, "H22": -0.03, "H23": 0.05, "H24": 0.11, "H25": 0.01, "H26": 0.03, "H27": 0.07, "H28": 0.1, "H29": 0.07, "H30": 0.0, "H31": 0.0, "H32": 0.11, "H33": 0.01, "H34": 0.05, "H35": 0.02, "H36": 0.05, "O1": -1.18, "O2": -1.15, "O3": -1.26, "O4": -1.25, "O5": -1.15, "O6": -1.15, "O7": -1.24, "O8": -1.26}, "mean_basin_volumes_Å3": {"C": 7.6, "H": 6.0, "O": 16.3}}, "structure": {"cell": {"a": 6.306, "b": 8.184, "c": 10.622, "alpha": 107.97, "beta": 95.55, "gamma": 93.09}, "sites": [["C", "1a", 0, 0, 0], ["C", "1a", 0.0022, 0.7631, 0.1106], ["C", "1a", 0.0445, 0.2588, 0.2679], ["C", "1a", 0.079, 0.3112, 0.1459], ["C", "1a", 0.0915, 0.5242, 0.4454], ["C", "1a", 0.0994, 0.0753, 0.2577], ["C", "1a", 0.2228, 0.98, 0.9533], ["C", "1a", 0.2414, 0.6365, 0.5615], ["C", "1a", 0.34, 0.0595, 0.2701], ["C", "1a", 0.4558, 0.4969, 0.9349], ["C", "1a", 0.5991, 0.6219, 0.1753], ["C", "1a", 0.6061, 0.6407, 0.0369], ["C", "1a", 0.6753, 0.3466, 0.5617], ["C", "1a", 0.6943, 0.9543, 0.7017], ["C", "1a", 0.7236, 0.9297, 0.5601], ["C", "1a", 0.8133, 0.4365, 0.6886], ["C", "1a", 0.8352, 0.8763, 0.891], ["C", "1a", 0.838, 0.6412, 0.0006], ["C", "1a", 0.8725, 0.6892, 0.8752], ["C", "1a", 0.9462, 0.187, 0.0222], ["C", "1a", 0.9718, 0.9526, 0.1284], ["H", "1a", 0.0374, 0.6685, 0.8556], ["H", "1a", 0.0332, 0.4423, 0.1624], ["H", "1a", 0.1142, 0.067, 0.443], ["H", "1a", 0.1624, 0.7346, 0.0836], ["H", "1a", 0.1553, 0.2233, 0.6641], ["H", "1a", 0.1653, 0.7503, 0.6131], ["H", "1a", 0.213, -0.0293, 0.8485], ["H", "1a", 0.2492, 0.315, 0.1339], ["H", "1a", 0.2927, 0.8656, 0.9644], ["H", "1a", 0.3862, 0.6755, 0.5255], ["H", "1a", 0.3354, 0.0908, 0.0066], ["H", "1a", 0.3342, 0.0965, 0.6696], ["H", "1a", 0.3012, 0.4859, 0.9714], ["H", "1a", 0.3727, 0.9253, 0.2525], ["H", "1a", 0.2899, 0.565, 0.6293], ["H", "1a", 0.4209, 0.1093, 0.2017], ["H", "1a", 0.4093, 0.1334, 0.3709], ["H", "1a", 0.4334, 0.6134, 0.1966], ["H", "1a", 0.4255, 0.5183, 0.8388], ["H", "1a", 0.5227, 0.372, 0.9179], ["H", "1a", 0.6268, 0.4378, 0.5108], ["H", "1a", 0.5452, 0.7647, 0.0399], ["H", "1a", 0.5852, 0.966, 0.509], ["H", "1a", 0.5302, 0.2871, 0.5844], ["H", "1a", 0.6678, 0.5042, 0.1814], ["H", "1a", 0.6866, 0.7296, 0.2545], ["H", "1a", 0.6731, 0.9036, 0.9137], ["H", "1a", 0.8664, 0.0084, 0.5563], ["H", "1a", 0.7605, 0.2474, 0.4979], ["H", "1a", 0.7756, 0.1952, 0.0337], ["H", "1a", 0.8042, 0.9712, 0.146], ["H", "1a", 0.7551, 0.7966, 0.5105], ["H", "1a", 0.8838, 0.5093, 0.9825], ["H", "1a", 0.8766, 0.2666, 0.2856], ["H", "1a", 0.9724, 0.2245, 0.934], ["H", "1a", 0.9928, 0.7392, 0.2054], ["O", "1a", 0.0123, 0.0287, 0.3621], ["O", "1a", 0.1736, 0.3759, 0.3846], ["O", "1a", 0.24, 0.1386, 0.6103], ["O", "1a", 0.5444, 1.0167, 0.7579], ["O", "1a", 0.739, 0.5847, 0.7559], ["O", "1a", 0.8573, 0.8982, 0.7629], ["O", "1a", 0.9176, 0.5606, 0.4087], ["O", "1a", 0.9746, 0.3848, 0.7306]], "relaxed_in": "r²SCAN+rVV10", "starting_structure": "a measured one from the Crystallography Open Database"}, "ground_state": {"method": "r²SCAN+rVV10", "program": "our DFT code", "energy_above_hull_meV_per_atom": 114, "magnetic_order": "none"}, "notes_on_the_results": {"notes": ["The basins leave out 2% of the cell, where the density is under 0.001 electrons per bohr³.", "The remaining notes are on the crystal's structure and ground state.", "Its volume ends 8% smaller than in the measured structure from which it began. The calculation leaves out thermal and zero-point expansion."]}, "run_times": {"this_property": ["Our DFT code, r²SCAN+rVV10 single point with Bader charges (65 atoms, 90 k-points): 26 s on 16 vCPUs (AMD EPYC)."]}}